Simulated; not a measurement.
{"formula": "Mg3Ni2In7", "space_group": "Cmmm", "property": "Bader charges", "method": {"name": "r²SCAN, with Bader's analysis of the density", "program": "our DFT code", "known_error": "In our tests on over 100 crystals, our DFT code's and VASP's mean charges of an element differed by 0.01 e in the median, and by about 0.3 e at most, in perchlorates, where our DFT code's match a calculation with all the electrons."}, "notes": ["Sites are numbered by element in the order of the structure's list, and are given only where an element's atoms differ by 0.05 e or more.", "A Bader charge is not an oxidation state: in a salt it's usually smaller, and in an alloy it also counts how the atoms share the space.", "Our own script averages the atoms' charges, and gives any maximum of the density on a bond between two like atoms of a non-metal or metalloid to those atoms.", "Electrons between the atoms, as in an electride, count as an atom's unless the density has a maximum there."], "structure": {"cell": {"a": 4.425, "b": 26.096, "c": 4.44}, "sites": [["Mg", "2a", 0, 0, 0], ["Mg", "4j", 0, 0.2055, 0.5], ["Ni", "4i", 0, 0.1444, 0], ["In", "2c", 0.5, 0, 0.5], ["In", "4i", 0, 0.297, 0], ["In", "4i", 0, 0.412, 0], ["In", "4j", 0, 0.0919, 0.5]], "relaxed_in": "r²SCAN", "starting_structure": "a calculated one from the Alexandria database"}, "values": {"mean_charges_e": {"Mg": 1.47, "Ni": -0.88, "In": -0.38}, "charges_of_unlike_sites_e": {"Mg1": 1.52, "Mg2": 1.45, "In1": -0.74, "In2": -0.72, "In3": -0.09, "In4": -0.15}, "mean_basin_volumes_Å3": {"Mg": 7.8, "Ni": 19.1, "In": 27.8}}, "ground_state": {"method": "r²SCAN", "program": "our DFT code", "energy_above_hull_meV_per_atom": 61, "magnetic_order": "none"}, "run_times": {"this_property": ["Our DFT code, r²SCAN single point with Bader charges (12 atoms, 495 k-points): 12 s on 16 vCPUs (AMD EPYC)."]}}